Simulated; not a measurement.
{"formula": "CrRuO4", "space_group": "I4_1md", "property": "plasma frequency and Fermi velocity", "method": {"name": "r²SCAN+U (U = 1 eV on Cr)", "program": "The DFT code and BoltzTraP2 26.3.1", "known_error": "In our tests on 28 metals, its plasma frequencies missed the measured ones by 13% in the median and were mostly too high, most of all in the magnets Fe and FeSn, at 1.7 and 2.6 times the measured."}, "notes": ["BoltzTraP2 interpolated the bands from 405 irreducible k-points. The sums over the Fermi surface are at 300 K, without spin–orbit coupling. The plasma frequency is Drude's, unscreened. All electrons are taken to have one mean free path λ, which isn't calculated. Correlations that make electrons heavier are left out.", "These figures depend on the U, and this method can leave a real Mott insulator metallic.", "These are the figures of the magnetic order that is given, and can change much with that order.", "The remaining notes are on the crystal's structure and ground state.", "r²SCAN+U can choose the wrong magnetic order, or give one to a crystal that really has none."], "caution": "Some of these results are doubtful; see the notes after them.", "values": {"plasma_frequency_eV": 0.39, "rms_fermi_velocity_1e5_m_per_s": 1.1, "resistivity_times_mean_free_path_1e-16_ohm_m2": 382, "lowest_plasma_frequency_eV": 0.35, "highest_plasma_frequency_eV": 0.41, "resistivity_times_mean_free_path_along_best_axis_1e-16_ohm_m2": 347, "resistivity_times_mean_free_path_along_worst_axis_1e-16_ohm_m2": 481, "spin_polarisation_of_current_percent": 100}, "structure": {"cell": {"a": 6.441, "c": 5.934}, "sites": [["Cr", "4a", 0, 0, 0], ["Ru", "4a", 0, 0, 0.4889], ["O", "8b", 0, 0.1996, 0.2519], ["O", "8b", 0, 0.1925, 0.7469]], "relaxed_in": "r²SCAN+U (U = 1 eV on Cr)", "starting_structure": "a calculated one from the Alexandria database"}, "ground_state": {"method": "r²SCAN+U", "program": "dft", "energy_above_hull_meV_per_atom": 0, "magnetic_order": "ferrimagnetic"}, "notes_on_the_results": {"notes": ["The plasma frequency is 0.41 eV in the ab plane and 0.35 along c, with a root mean square of 0.39.", "The resistivity times λ is 347 × 10⁻¹⁶ Ω m² in the ab plane and 481 along c, with a harmonic mean of 382.", "The mean plasma frequency is 0.39 eV for the spin of the positive moments and 0.00 eV for the spin of the negative moments, which add in squares. In these sums the two spins have 0.05 and 0.00 states per eV and atom. With one relaxation time, the current's spin polarisation is 100%, in favour of the spin of the positive moments.", "In this method it has few carriers, whose number rests on a slight overlap of the bands, so these figures are only rough.", "The remaining notes are on the crystal's structure and ground state.", "The crystal comes out as a metal with its U, which suits insulators: a U favours moments, and an order of charges or orbitals that would open a gap can be missed.", "The ground state leaves out spin–orbit coupling, which is strong on Ru, and can change or remove the moments, and with them the order and any gap."]}, "run_times": {"this_property": ["r²SCAN+U single point with band energies, 5 runs (12 atoms, 9×9×9 k-mesh, spin-polarised): from 17 s (bands at 66 k-points) to 34 s (bands at 320 k-points) on 16 vCPUs (AMD EPYC), summing to 2.2 min.", "BoltzTraP2, band interpolation and Boltzmann transport, 3 runs (12 atoms, 7 bands): from 5 s (66 irreducible k-points) to 7 s (405 irreducible k-points) on 4 vCPUs (AMD EPYC), summing to 18 s.", "Together these used 37 vCPU-minutes."]}}